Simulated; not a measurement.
{"material": "amorphous Al₀.₆Zr₀.₄O₁.₇ on monolayer MoSe₂", "family": "amorphous insulators on monolayer channels", "design": {"channel": "MoSe2", "host": "Al", "guest": "Zr", "share": 0.4, "nitrogen": 0}, "what": "one cell of amorphous Al₀.₆Zr₀.₄O₁.₇", "formula": "Al24Zr16O68", "method": "Quenched from the melt with the learned potential PET-MAD, which also gave the vibrations, and relaxed with its cell in r²SCAN (our DFT code). The gap with vibrations is from one snapshot, so its difference from the gap at rest is noisy. A gap is at Γ. It passes over one filled level for every 20 anions, and up to as many empty ones that are spread over fewer than ten atoms. The optical permittivity is from r²SCAN in VASP.", "check_against_measurements": {"summary": "This method failed its check, against 20 barriers for holes by photoemission on MoS₂ and WS₂ of one or more layers. A change of insulator was 1.31 eV off (root mean square), where 0.5 was allowed and predicting no change gives 1.28. The values were 1.0 eV off, and the worst, one each of TiO₂ and ZnO, 2.5 eV. Three changes of channel on silica were 0.95 eV off, against 0.57. Six conduction edges by internal photoemission were from 0.4 eV too low to 1.4 eV too high. These figures are from before hydrogen was tethered to the anions in the melt. The channel's gap, which the barrier for electrons subtracts, is unchecked, as are the density, the permittivity and the bonds.", "properties": {}}, "caveats": ["By our own rule, a cell is partly crystallised if its cations' strongest Bragg peak is over half a perfect crystal's. Glassy ones have 0.15 to 0.4 of it, and some lie between.", "The hybrid's gaps of these glasses can miss those of real films by about 2 eV either way. Silica's is 9.9 eV against a measured 8.9 (Afanas'ev and Stesmans, 2000)."], "quench_ps": 13.8, "partly_crystallised": false, "density_g_cm3": 4.076, "optical_permittivity_zz": 3.464, "gap_ev": {"r2scan": 4.524, "hse06": 5.57, "dielectric_dependent_pbe0": 6.715, "dielectric_dependent_pbe0_with_vibrations": 6.512}, "cations": {"Al": {"anions_around": 4.625, "median_bond_angstrom": 1.817}, "Zr": {"anions_around": 6.375, "median_bond_angstrom": 2.123}}, "largest_force_left_ev_angstrom": 0.049, "structure_from_learned_potential": {"lattice_angstrom": [[10.943, 0.0, 0.0], [0.0, 10.943, 0.0], [0.0, 0.0, 10.943]], "sites_fractional": [["Zr", 0.5697, 0.1622, 0.1582], ["Al", 0.8784, 0.0209, 0.7477], ["Zr", 0.1276, 0.8988, 0.3786], ["O", 0.7922, 0.8946, 0.7022], ["Al", 0.6347, 0.0413, 0.4261], ["O", 0.5503, 0.7206, 0.4224], ["Al", 0.2586, 0.6071, 0.2547], ["Zr", 0.4845, 0.4661, 0.1788], ["O", 0.6306, 0.818, 0.878], ["O", 0.4215, 0.6417, 0.228], ["O", 0.1633, 0.7301, 0.6558], ["Zr", 0.8488, 0.6552, 0.9431], ["O", 0.5409, 0.2836, 0.7195], ["O", 0.5406, 0.4547, 0.4877], ["O", 0.6391, 0.577, 0.2839], ["O", 0.8193, 0.2663, 0.0187], ["Zr", 0.1282, 0.5957, 0.9955], ["O", 0.0285, 0.7407, 0.9585], ["Al", 0.6701, 0.8611, 0.0497], ["Zr", 0.3775, 0.4399, 0.5934], ["Al", 0.6382, 0.5814, 0.4495], ["Al", 0.3671, 0.9752, 0.3099], ["O", 0.0048, 0.4112, 0.7213], ["O", 0.3504, 0.1946, 0.8852], ["Zr", 0.5362, 0.6554, 0.8914], ["O", 0.1019, 0.2148, 0.802], ["O", 0.4383, 0.542, 0.7576], ["Al", 0.7628, 0.5073, 0.2057], ["Al", 0.7065, 0.3766, 0.9557], ["O", 0.1608, 0.6631, 0.3692], ["O", 0.5696, 0.7256, 0.0753], ["O", 0.1761, 0.2131, 0.2746], ["O", 0.7002, 0.0934, 0.787], ["O", 0.7639, 0.4089, 0.5719], ["O", 0.3015, 0.834, 0.4059], ["Zr", 0.8424, 0.9501, 0.2789], ["O", 0.3134, 0.454, 0.277], ["Al", 0.7464, 0.1335, 0.9472], ["O", 0.1184, 0.2192, 0.5398], ["Al", 0.127, 0.8843, 0.6942], ["Zr", 0.2032, 0.3504, 0.1583], ["O", 0.59, 0.8698, 0.6218], ["O", 0.6262, 0.1856, 0.5004], ["O", 0.4928, 0.0104, 0.8085], ["O", 0.8608, 0.4763, 0.3273], ["Zr", 0.346, 0.402, 0.8969], ["Al", 0.2096, 0.1119, 0.8657], ["O", 0.7483, 0.6617, 0.5388], ["O", 0.8709, 0.6489, 0.766], ["O", 0.8596, 0.6188, 0.1418], ["O", 0.8254, 0.835, 0.0046], ["Al", 0.3788, 0.9015, 0.828], ["O", 0.4233, 0.0994, 0.2152], ["O", 0.2367, 0.6964, 0.1165], ["O", 0.3724, 0.2832, 0.476], ["O", 0.7558, 0.9342, 0.453], ["O", 0.1898, 0.9661, 0.2235], ["O", 0.4456, 0.8644, 0.2116], ["O", 0.2638, 0.0468, 0.4246], ["O", 0.9621, 0.8044, 0.3165], ["O", 0.1811, 0.4063, 0.973], ["Al", 0.1058, 0.0948, 0.1546], ["O", 0.3366, 0.6245, 0.5583], ["O", 0.3846, 0.7991, 0.9479], ["Al", 0.0077, 0.0989, 0.5265], ["Al", 0.5657, 0.7433, 0.2531], ["Al", 0.2385, 0.2001, 0.4268], ["O", 0.6995, 0.8411, 0.2191], ["O", 0.5964, 0.2381, 0.958], ["O", 0.3789, 0.3326, 0.0852], ["O", 0.2387, 0.5899, 0.8526], ["O", 0.0096, 0.9282, 0.7892], ["O", 0.4923, 0.9711, 0.4263], ["Al", 0.3879, 0.7619, 0.1032], ["Zr", 0.9788, 0.3144, 0.9169], ["Al", 0.1594, 0.6136, 0.5267], ["Zr", 0.4372, 0.8148, 0.5246], ["O", 0.6653, 0.4258, 0.107], ["O", 0.9582, 0.0127, 0.1429], ["O", 0.9813, 0.0482, 0.3766], ["O", 0.3987, 0.7866, 0.7176], ["O", 0.6615, 0.0269, 0.0403], ["O", 0.2434, 0.9722, 0.7763], ["O", 0.6912, 0.0878, 0.28], ["O", 0.7904, 0.3384, 0.8145], ["O", 0.1075, 0.5195, 0.1861], ["Al", 0.7367, 0.8219, 0.5688], ["Al", 0.131, 0.3287, 0.6656], ["Al", 0.5294, 0.2976, 0.4335], ["Zr", 0.7202, 0.26, 0.6607], ["O", 0.2839, 0.3531, 0.7273], ["O", 0.1493, 0.036, 0.9965], ["O", 0.19, 0.4547, 0.5554], ["O", 0.0657, 0.2406, 0.0758], ["O", 0.6864, 0.5461, 0.9082], ["O", 0.5492, 0.3121, 0.2774], ["Al", 0.6379, 0.9357, 0.7631], ["Al", 0.3028, 0.6582, 0.7223], ["O", 0.4459, 0.5312, 0.0006], ["O", 0.8869, 0.1329, 0.6294], ["Al", 0.5035, 0.1716, 0.8314], ["Zr", 0.9914, 0.9265, 0.9775], ["Zr", 0.9765, 0.611, 0.3032], ["Zr", 0.8868, 0.5295, 0.6346], ["O", 0.9618, 0.4977, 0.9596], ["O", 0.9957, 0.5988, 0.504], ["O", 0.078, 0.9535, 0.5603], ["O", 0.8915, 0.0739, 0.9033]]}, "structure_after_r2scan": {"lattice_angstrom": [[11.161, -0.124, -0.161], [-0.124, 10.623, -0.001], [-0.161, -0.001, 10.982]], "sites_fractional": [["Zr", 0.5795, 0.1719, 0.1562], ["Al", 0.8752, 0.022, 0.7482], ["Zr", 0.1315, 0.8874, 0.3758], ["O", 0.7893, 0.89, 0.7012], ["Al", 0.6389, 0.0428, 0.4182], ["O", 0.549, 0.7246, 0.4202], ["Al", 0.2837, 0.6507, 0.2814], ["Zr", 0.4751, 0.4638, 0.1858], ["O", 0.6326, 0.817, 0.8734], ["O", 0.4363, 0.6474, 0.2221], ["O", 0.1559, 0.7213, 0.6622], ["Zr", 0.853, 0.6507, 0.9455], ["O", 0.5435, 0.2818, 0.7161], ["O", 0.5335, 0.4581, 0.495], ["O", 0.6402, 0.5747, 0.2872], ["O", 0.8184, 0.2697, 0.028], ["Zr", 0.132, 0.6009, 0.0012], ["O", 0.0297, 0.7452, 0.9655], ["Al", 0.6769, 0.8612, 0.0471], ["Zr", 0.3703, 0.4432, 0.5922], ["Al", 0.6328, 0.5828, 0.4503], ["Al", 0.3699, 0.9727, 0.2873], ["O", 0.0023, 0.4072, 0.7161], ["O", 0.3506, 0.1975, 0.8896], ["Zr", 0.5449, 0.6483, 0.8901], ["O", 0.1046, 0.218, 0.81], ["O", 0.4359, 0.5571, 0.7537], ["Al", 0.7534, 0.4951, 0.2094], ["Al", 0.7053, 0.3733, 0.9606], ["O", 0.1498, 0.6681, 0.3717], ["O", 0.5763, 0.7245, 0.0692], ["O", 0.1816, 0.2115, 0.2855], ["O", 0.7112, 0.087, 0.7858], ["O", 0.7591, 0.4079, 0.5741], ["O", 0.3138, 0.8089, 0.3628], ["Zr", 0.8481, 0.9538, 0.2777], ["O", 0.3068, 0.4791, 0.2866], ["Al", 0.7507, 0.1355, 0.9455], ["O", 0.1273, 0.2042, 0.5491], ["Al", 0.1224, 0.8801, 0.6993], ["Zr", 0.1947, 0.3627, 0.1745], ["O", 0.5881, 0.8722, 0.6142], ["O", 0.6236, 0.1827, 0.5026], ["O", 0.4965, 0.0143, 0.8039], ["O", 0.8573, 0.4633, 0.3256], ["Zr", 0.3329, 0.4074, 0.9051], ["Al", 0.2092, 0.1136, 0.8736], ["O", 0.7461, 0.6611, 0.5383], ["O", 0.8677, 0.6461, 0.7685], ["O", 0.846, 0.6079, 0.1384], ["O", 0.8281, 0.8366, 0.0028], ["Al", 0.379, 0.9068, 0.8205], ["O", 0.4306, 0.1051, 0.2014], ["O", 0.2481, 0.6976, 0.1213], ["O", 0.3705, 0.2768, 0.4831], ["O", 0.7571, 0.936, 0.4495], ["O", 0.1923, 0.9661, 0.225], ["O", 0.4561, 0.8714, 0.1902], ["O", 0.2758, 0.0251, 0.43], ["O", 0.9618, 0.803, 0.3085], ["O", 0.1761, 0.409, 0.983], ["Al", 0.1076, 0.0983, 0.1615], ["O", 0.3266, 0.6287, 0.5533], ["O", 0.3906, 0.7908, 0.9317], ["Al", 0.0088, 0.0895, 0.53], ["Al", 0.5723, 0.7469, 0.249], ["Al", 0.2415, 0.184, 0.4373], ["O", 0.705, 0.8417, 0.2173], ["O", 0.5966, 0.2351, 0.9536], ["O", 0.3618, 0.3392, 0.0966], ["O", 0.2395, 0.5904, 0.8558], ["O", 0.007, 0.9312, 0.788], ["O", 0.4957, 0.9731, 0.4083], ["Al", 0.3995, 0.7567, 0.0886], ["Zr", 0.9771, 0.3104, 0.9222], ["Al", 0.1505, 0.6093, 0.5282], ["Zr", 0.4343, 0.8253, 0.5128], ["O", 0.6514, 0.4059, 0.1139], ["O", 0.9619, 0.014, 0.1443], ["O", 0.989, 0.0459, 0.3771], ["O", 0.3814, 0.8075, 0.6951], ["O", 0.6713, 0.0289, 0.0412], ["O", 0.2383, 0.9729, 0.7861], ["O", 0.6977, 0.0968, 0.2785], ["O", 0.7904, 0.3312, 0.8211], ["O", 0.0875, 0.5199, 0.1801], ["Al", 0.7329, 0.8236, 0.5655], ["Al", 0.1298, 0.3255, 0.6697], ["Al", 0.5238, 0.296, 0.4433], ["Zr", 0.7176, 0.2566, 0.6636], ["O", 0.2841, 0.3565, 0.7298], ["O", 0.1491, 0.0411, 0.0039], ["O", 0.1843, 0.4483, 0.5549], ["O", 0.0614, 0.2451, 0.088], ["O", 0.6899, 0.5383, 0.9143], ["O", 0.5396, 0.3133, 0.2886], ["Al", 0.6381, 0.9345, 0.7586], ["Al", 0.3016, 0.6643, 0.7237], ["O", 0.4499, 0.5294, 0.0002], ["O", 0.8906, 0.1293, 0.6258], ["Al", 0.4964, 0.1782, 0.8314], ["Zr", 0.9915, 0.9326, 0.978], ["Zr", 0.9713, 0.6028, 0.2984], ["Zr", 0.8862, 0.5295, 0.6336], ["O", 0.9661, 0.4989, 0.9562], ["O", 0.9908, 0.5948, 0.5014], ["O", 0.082, 0.9406, 0.5573], ["O", 0.8987, 0.088, 0.9023]]}, "run_times": ["r²SCAN and HSE06 on the channel in our DFT code, 2 runs (3 to 12 atoms): 10 to 58 s each on 16 vCPUs (AMD EPYC).", "melt, quench and vibrations of the glass with PET-MAD, 6 runs (108 atoms): 985 to 3,198 s each on 4 vCPUs (AMD EPYC, Intel Xeon).", "r²SCAN relaxation of the glass in our DFT code, 6 runs (108 atoms): 69 to 282 s each on 16 vCPUs (AMD EPYC, Intel Xeon).", "levels of the glass in our DFT code, once with HSE06 and twice with dielectric-dependent PBE0, 6 runs (108 atoms): 236 to 320 s each on 16 vCPUs (AMD EPYC).", "melt and quench of the film with PET-MAD, 16 runs (147 atoms): 2,376 to 3,524 s each on 4 vCPUs (AMD EPYC).", "relaxation of the sheet on the film with PET-MAD and D3, 16 runs (183 atoms): 466 to 1,079 s each on 4 vCPUs (AMD EPYC).", "r²SCAN+rVV10 relaxation of the stack in our DFT code, 16 runs (183 atoms): 92 to 202 s each on 16 vCPUs (AMD EPYC, Intel Xeon)."]}